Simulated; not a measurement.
{"material": "amorphous Hf₀.₈Sc₀.₂O₁.₉ on monolayer WSe₂", "family": "amorphous insulators on monolayer channels", "design": {"channel": "WSe2", "host": "Hf", "guest": "Sc", "share": 0.2, "nitrogen": 0}, "what": "one periodic stack of amorphous Hf₀.₈Sc₀.₂O₁.₉ and monolayer WSe₂, with two interfaces", "formula": "Hf32Sc8W12H8O80Se24", "method": "A stack is periodic, with one perfect trigonal prismatic sheet of 12 formula units between the two faces of a film of the insulator. The film was melted and quenched alone by the learned potential PET-MAD, with every mass set to 25 u, and four hydrogens on each face, which extra anions balance (two H₂O in an oxide). Restraints kept it within 21 Å, the anions apart, and each hydrogen on an anion near its face. That potential, with D3's dispersion, laid the sheet on the film and set the stack's height. Then r²SCAN+rVV10 relaxed its atoms for up to about eight steps at Γ, and r²SCAN at one other k-point lined up the sheet and the film's middle by the potentials at their atoms. The insulator's edges are medians over 6 cells of the glass alone, which PET-MAD quenched and r²SCAN relaxed. They are from PBE0 with 1/ε∞ of exact exchange, in one snapshot of PET-MAD's zero-point and 300 K vibrations. The sheet is cut from the 2H crystal, as r²SCAN+rVV10 relaxes that. Its edges are the free sheet's in HSE06, each moved as spin–orbit coupling moves r²SCAN's. The code is our DFT code, but for the crystal, the spin–orbit shifts and the glass's ε∞, which are VASP's.", "check_against_measurements": {"summary": "This method failed its check, against 20 barriers for holes by photoemission on MoS₂ and WS₂ of one or more layers. A change of insulator was 1.31 eV off (root mean square), where 0.5 was allowed and predicting no change gives 1.28. The values were 1.0 eV off, and the worst, one each of TiO₂ and ZnO, 2.5 eV. Three changes of channel on silica were 0.95 eV off, against 0.57. Six conduction edges by internal photoemission were from 0.4 eV too low to 1.4 eV too high. These figures are from before hydrogen was tethered to the anions in the melt. The channel's gap, which the barrier for electrons subtracts, is unchecked, as are the density, the permittivity and the bonds.", "properties": {}}, "caveats": ["The barriers rest on the dipoles of the film's faces, which the potential and the assumed amount of hydrogen set, and the standard errors leave that out. The potential feels no long-range field, and nothing keeps a film unpolarised. So a stack's barriers are for the film's middle, between faces whose own can differ by 2 eV. An insulator that is grown on a sheet may meet it quite differently, and its screening of the sheet's gap isn't included.", "A stack has a gap if r²SCAN gives it over 0.3 eV at its one k-point. The others are averaged in, and the mean is unsound if they are the majority.", "By our own rule, a cell is partly crystallised if its cations' strongest Bragg peak is over half a perfect crystal's. Glassy ones have 0.15 to 0.4 of it, and some lie between.", "The hybrid's gaps of these glasses can miss those of real films by about 2 eV either way. Silica's is 9.9 eV against a measured 8.9 (Afanas'ev and Stesmans, 2000).", "The quick quench leaves defects in some films, such as molecules of water, or silicon with under four anions."], "this_stack": {"electron_barrier_ev": 1.299, "hole_barrier_ev": 3.171, "r2scan_gap_at_one_k_point_ev": 2.294}, "mean_of_all_stacks": {"electron_barrier_ev": 1.656, "hole_barrier_ev": 2.814, "percent_with_a_gap": 100.0}, "partly_crystallised": false, "strongest_bragg_peak_of_the_cations": 0.353, "closest_pair_across_without_hydrogen": {"atoms": "Se–O", "angstrom": 3.03}, "hydrogens_on_no_anion": 0, "quench_ps": 13.8, "structure_from_learned_potential": {"lattice_angstrom": [[11.424, 0.0, 0.0], [-5.712, 9.894, 0.0], [0.0, 0.0, 25.374]], "sites_fractional": [["W", 0.1757, 0.6717, 0.0565], ["Se", 0.8427, 0.3389, 0.991], ["Se", 0.8422, 0.3386, 0.1221], ["W", 0.3436, 0.0053, 0.0557], ["Se", 0.009, 0.6721, 0.991], ["Se", 0.0092, 0.6721, 0.1222], ["W", 0.1757, 0.1729, 0.056], ["Se", 0.8418, 0.8384, 0.9918], ["Se", 0.8409, 0.8383, 0.1214], ["W", 0.3422, 0.5058, 0.0564], ["Se", 0.0084, 0.1723, 0.9909], ["Se", 0.0093, 0.1716, 0.122], ["W", 0.5089, 0.8387, 0.0563], ["Se", 0.1752, 0.505, 0.9908], ["Se", 0.1757, 0.5053, 0.1222], ["W", 0.5094, 0.3395, 0.056], ["Se", 0.1749, 0.0042, 0.9915], ["Se", 0.1777, 0.0069, 0.1207], ["W", 0.674, 0.6711, 0.0561], ["Se", 0.3424, 0.3395, 0.9908], ["Se", 0.3424, 0.3388, 0.1216], ["W", 0.8415, 0.006, 0.0566], ["Se", 0.5084, 0.6719, 0.9904], ["Se", 0.5087, 0.6724, 0.122], ["W", 0.6761, 0.1721, 0.0563], ["Se", 0.3422, 0.8378, 0.9905], ["Se", 0.3425, 0.8393, 0.1218], ["W", 0.8424, 0.5055, 0.0566], ["Se", 0.5102, 0.1727, 0.9905], ["Se", 0.5089, 0.1723, 0.1215], ["W", 0.0086, 0.8379, 0.0568], ["Se", 0.6764, 0.5055, 0.9905], ["Se", 0.6752, 0.5056, 0.1218], ["W", 0.0089, 0.3387, 0.0566], ["Se", 0.6758, 0.0056, 0.9906], ["Se", 0.6751, 0.0053, 0.1222], ["O", 0.9286, 0.95, 0.427], ["O", 0.6057, 0.9094, 0.8093], ["O", 0.4767, 0.1123, 0.4977], ["O", 0.4216, 0.3304, 0.7126], ["O", 0.1401, 0.9522, 0.5018], ["O", 0.5023, 0.1424, 0.6623], ["O", 0.642, 0.5195, 0.6587], ["O", 0.962, 0.407, 0.8043], ["O", 0.1948, 0.269, 0.8163], ["Sc", 0.9157, 0.9777, 0.7122], ["Hf", 0.326, 0.9437, 0.362], ["O", 0.1706, 0.7145, 0.5208], ["Hf", 0.7777, 0.7901, 0.3904], ["O", 0.6772, 0.7833, 0.4637], ["Sc", 0.8403, 0.9763, 0.4928], ["O", 0.794, 0.4172, 0.5298], ["O", 0.3035, 0.0643, 0.7992], ["O", 0.8942, 0.8752, 0.545], ["Sc", 0.4951, 0.2249, 0.4331], ["Hf", 0.6727, 0.1179, 0.7912], ["O", 0.8717, 0.148, 0.8133], ["Hf", 0.9041, 0.4526, 0.7413], ["O", 0.2845, 0.2743, 0.4457], ["O", 0.2589, 0.4638, 0.6464], ["O", 0.6951, 0.2876, 0.4316], ["Hf", 0.4699, 0.213, 0.8424], ["O", 0.9151, 0.6357, 0.602], ["O", 0.3019, 0.0538, 0.4227], ["Hf", 0.0348, 0.2218, 0.3381], ["Sc", 0.6154, 0.0356, 0.5014], ["O", 0.8425, 0.1942, 0.5047], ["O", 0.4479, 0.8648, 0.472], ["Hf", 0.2404, 0.4231, 0.4544], ["O", 0.0249, 0.3835, 0.7051], ["O", 0.4034, 0.7178, 0.5845], ["Hf", 0.3662, 0.8459, 0.6346], ["Hf", 0.162, 0.0896, 0.8407], ["O", 0.057, 0.1862, 0.7201], ["Hf", 0.6013, 0.7835, 0.5936], ["O", 0.4888, 0.3915, 0.8276], ["O", 0.1011, 0.8855, 0.5984], ["O", 0.0161, 0.9007, 0.2205], ["O", 0.9319, 0.461, 0.4148], ["Hf", 0.591, 0.8382, 0.7291], ["O", 0.6098, 0.1592, 0.8563], ["O", 0.7577, 0.0277, 0.7149], ["Hf", 0.8492, 0.3016, 0.5683], ["O", 0.6703, 0.016, 0.2726], ["O", 0.0464, 0.1193, 0.5059], ["O", 0.4323, 0.8495, 0.3524], ["O", 0.0629, 0.628, 0.7183], ["O", 0.7542, 0.5018, 0.7438], ["Hf", 0.3023, 0.9167, 0.4906], ["O", 0.306, 0.4675, 0.533], ["Hf", 0.2048, 0.566, 0.562], ["O", 0.504, 0.3378, 0.5835], ["Hf", 0.0441, 0.9487, 0.296], ["Hf", 0.781, 0.4893, 0.4546], ["Sc", 0.3774, 0.4147, 0.5969], ["Sc", 0.3828, 0.0464, 0.7315], ["O", 0.1604, 0.3966, 0.3087], ["O", 0.031, 0.9772, 0.7774], ["Hf", 0.5874, 0.5873, 0.4833], ["O", 0.7415, 0.3611, 0.6338], ["O", 0.2067, 0.2322, 0.6018], ["O", 0.5677, 0.5984, 0.5667], ["O", 0.5263, 0.9926, 0.7378], ["Hf", 0.0771, 0.0403, 0.5727], ["O", 0.6498, 0.1394, 0.5776], ["O", 0.7511, 0.2577, 0.7255], ["Hf", 0.9749, 0.7543, 0.534], ["O", 0.2209, 0.8077, 0.4197], ["O", 0.2433, 0.4805, 0.7634], ["O", 0.247, 0.5827, 0.4075], ["Hf", 0.055, 0.7562, 0.6593], ["Hf", 0.1373, 0.0847, 0.4398], ["O", 0.9762, 0.0469, 0.6351], ["Hf", 0.6348, 0.0113, 0.3494], ["O", 0.6414, 0.8341, 0.3635], ["O", 0.714, 0.6009, 0.414], ["Hf", 0.1055, 0.6142, 0.4442], ["O", 0.0548, 0.2813, 0.4154], ["O", 0.0444, 0.4013, 0.5924], ["O", 0.5442, 0.2184, 0.7666], ["O", 0.2056, 0.9296, 0.3058], ["O", 0.7618, 0.8287, 0.7594], ["Hf", 0.064, 0.2601, 0.6466], ["O", 0.314, 0.1524, 0.8913], ["O", 0.7062, 0.0474, 0.4306], ["Hf", 0.7073, 0.4956, 0.5866], ["Hf", 0.3948, 0.4274, 0.7711], ["O", 0.5682, 0.9184, 0.6435], ["O", 0.8431, 0.1861, 0.3512], ["Hf", 0.7228, 0.6615, 0.7181], ["O", 0.5177, 0.1041, 0.364], ["O", 0.9587, 0.0773, 0.2781], ["O", 0.7692, 0.616, 0.519], ["O", 0.8634, 0.1902, 0.6299], ["O", 0.8948, 0.8021, 0.3306], ["O", 0.1826, 0.6681, 0.6292], ["O", 0.4376, 0.5611, 0.4366], ["O", 0.5331, 0.6138, 0.7497], ["O", 0.9644, 0.6726, 0.4616], ["O", 0.2527, 0.8957, 0.6836], ["O", 0.9934, 0.9855, 0.8809], ["O", 0.6855, 0.9343, 0.5443], ["Hf", 0.6025, 0.339, 0.6978], ["O", 0.1191, 0.1058, 0.356], ["Hf", 0.0576, 0.305, 0.7788], ["O", 0.3874, 0.7364, 0.7034], ["Hf", 0.8566, 0.2553, 0.4271], ["O", 0.3624, 0.9512, 0.5725], ["Hf", 0.6848, 0.118, 0.6632], ["Hf", 0.2112, 0.5687, 0.6986], ["O", 0.5688, 0.4015, 0.4716], ["O", 0.6706, 0.771, 0.665], ["O", 0.9205, 0.7881, 0.6956], ["O", 0.1064, 0.473, 0.4932], ["Sc", 0.4527, 0.7429, 0.413], ["Sc", 0.4871, 0.1564, 0.579], ["H", 0.0386, 0.8366, 0.2061], ["H", 0.6716, 0.0765, 0.2461], ["H", 0.8681, 0.0446, 0.2643], ["H", 0.1994, 0.4807, 0.3279], ["H", 0.9575, 0.9439, 0.9144], ["H", 0.6554, 0.8829, 0.8323], ["H", 0.9594, 0.8955, 0.7932], ["H", 0.8682, 0.0638, 0.8219]]}, "structure_after_r2scan": {"lattice_angstrom": [[11.424, 0.0, 0.0], [-5.712, 9.894, 0.0], [0.0, 0.0, 25.374]], "sites_fractional": [["W", 0.1661, 0.69, 0.0485], ["Se", 0.8328, 0.3567, 0.9826], ["Se", 0.8326, 0.3566, 0.1146], ["W", 0.3325, 0.0233, 0.0482], ["Se", 0.999, 0.6903, 0.983], ["Se", 0.9993, 0.6891, 0.1144], ["W", 0.1659, 0.1896, 0.0485], ["Se", 0.8323, 0.8562, 0.9838], ["Se", 0.8315, 0.8561, 0.1148], ["W", 0.3324, 0.5231, 0.0487], ["Se", 0.9994, 0.1907, 0.983], ["Se", 0.9996, 0.19, 0.1146], ["W", 0.4991, 0.8564, 0.0484], ["Se", 0.1659, 0.5232, 0.9827], ["Se", 0.1661, 0.5235, 0.1145], ["W", 0.4988, 0.3564, 0.0483], ["Se", 0.1644, 0.0215, 0.9832], ["Se", 0.1669, 0.0239, 0.1146], ["W", 0.6649, 0.6892, 0.0486], ["Se", 0.3319, 0.3567, 0.9826], ["Se", 0.3324, 0.3562, 0.1144], ["W", 0.8327, 0.0235, 0.0489], ["Se", 0.4987, 0.6895, 0.9826], ["Se", 0.4991, 0.6899, 0.1145], ["W", 0.6666, 0.1901, 0.0486], ["Se", 0.3325, 0.8565, 0.9825], ["Se", 0.3327, 0.8571, 0.1142], ["W", 0.832, 0.5228, 0.0486], ["Se", 0.5005, 0.1901, 0.9828], ["Se", 0.499, 0.1898, 0.1141], ["W", 0.9991, 0.8566, 0.0494], ["Se", 0.6657, 0.5229, 0.9826], ["Se", 0.6652, 0.5228, 0.1143], ["W", 0.9993, 0.3569, 0.0488], ["Se", 0.6662, 0.0233, 0.9827], ["Se", 0.6656, 0.023, 0.1145], ["O", 0.9299, 0.9498, 0.4305], ["O", 0.6196, 0.8997, 0.8155], ["O", 0.4784, 0.1066, 0.4994], ["O", 0.4174, 0.3672, 0.6956], ["O", 0.1476, 0.9537, 0.5035], ["O", 0.5006, 0.1262, 0.6625], ["O", 0.6631, 0.5364, 0.658], ["O", 0.9334, 0.3786, 0.7957], ["O", 0.2048, 0.264, 0.8084], ["Sc", 0.9164, 0.9684, 0.7143], ["Hf", 0.3304, 0.9421, 0.3622], ["O", 0.1633, 0.7199, 0.5215], ["Hf", 0.7782, 0.7822, 0.3967], ["O", 0.6907, 0.7794, 0.4716], ["Sc", 0.848, 0.9733, 0.4984], ["O", 0.8047, 0.415, 0.5343], ["O", 0.3088, 0.0466, 0.8048], ["O", 0.9059, 0.8736, 0.5485], ["Sc", 0.4887, 0.2307, 0.4401], ["Hf", 0.7042, 0.1082, 0.7964], ["O", 0.8942, 0.1399, 0.8231], ["Hf", 0.8823, 0.4293, 0.7301], ["O", 0.2979, 0.2707, 0.4461], ["O", 0.2563, 0.465, 0.6455], ["O", 0.6912, 0.2887, 0.4337], ["Hf", 0.4757, 0.2242, 0.8362], ["O", 0.9267, 0.6345, 0.6032], ["O", 0.3058, 0.0493, 0.4239], ["Hf", 0.0349, 0.2143, 0.3423], ["Sc", 0.6153, 0.0268, 0.5044], ["O", 0.8428, 0.1851, 0.5062], ["O", 0.4493, 0.8558, 0.4748], ["Hf", 0.2455, 0.4168, 0.4582], ["O", 0.0243, 0.3734, 0.7029], ["O", 0.4124, 0.7124, 0.5874], ["Hf", 0.3693, 0.8389, 0.6358], ["Hf", 0.1699, 0.0889, 0.8382], ["O", 0.0515, 0.1764, 0.7215], ["Hf", 0.6103, 0.7811, 0.5986], ["O", 0.4945, 0.4046, 0.8232], ["O", 0.113, 0.8849, 0.6009], ["O", 0.0049, 0.8837, 0.2245], ["O", 0.9348, 0.4534, 0.4227], ["Hf", 0.5909, 0.8299, 0.7342], ["O", 0.6198, 0.1735, 0.8452], ["O", 0.7619, 0.0248, 0.7216], ["Hf", 0.8504, 0.29, 0.5706], ["O", 0.6839, 0.0064, 0.2758], ["O", 0.0568, 0.1201, 0.5092], ["O", 0.432, 0.8415, 0.3521], ["O", 0.0528, 0.6139, 0.7176], ["O", 0.7402, 0.4855, 0.7427], ["Hf", 0.3047, 0.9107, 0.4909], ["O", 0.3193, 0.4544, 0.5379], ["Hf", 0.2183, 0.5477, 0.5691], ["O", 0.5245, 0.3324, 0.6016], ["Hf", 0.0403, 0.9394, 0.2984], ["Hf", 0.7845, 0.4871, 0.4593], ["Sc", 0.3879, 0.4065, 0.6117], ["Sc", 0.3867, 0.0305, 0.7366], ["O", 0.1653, 0.3868, 0.3129], ["O", 0.0473, 0.9679, 0.7744], ["Hf", 0.5872, 0.5827, 0.49], ["O", 0.7682, 0.3689, 0.6459], ["O", 0.2174, 0.2256, 0.6075], ["O", 0.5777, 0.5962, 0.5723], ["O", 0.5333, 0.9861, 0.7463], ["Hf", 0.0875, 0.0373, 0.5757], ["O", 0.6511, 0.1403, 0.5806], ["O", 0.7246, 0.2329, 0.7322], ["Hf", 0.9882, 0.7531, 0.5345], ["O", 0.2279, 0.8022, 0.42], ["O", 0.2381, 0.4792, 0.765], ["O", 0.245, 0.572, 0.4093], ["Hf", 0.0589, 0.7532, 0.6618], ["Hf", 0.1404, 0.0814, 0.4416], ["O", 0.9784, 0.0402, 0.6361], ["Hf", 0.6341, 0.0022, 0.3511], ["O", 0.6397, 0.8236, 0.3705], ["O", 0.7047, 0.5873, 0.4191], ["Hf", 0.1102, 0.6115, 0.4479], ["O", 0.0545, 0.2731, 0.42], ["O", 0.0454, 0.3815, 0.5918], ["O", 0.4955, 0.231, 0.7549], ["O", 0.207, 0.9292, 0.3078], ["O", 0.7716, 0.8248, 0.764], ["Hf", 0.0626, 0.2497, 0.648], ["O", 0.3249, 0.1742, 0.8871], ["O", 0.6972, 0.0437, 0.4322], ["Hf", 0.7245, 0.5019, 0.5888], ["Hf", 0.3927, 0.4292, 0.7673], ["O", 0.5703, 0.9138, 0.6474], ["O", 0.8433, 0.1795, 0.3542], ["Hf", 0.7271, 0.6565, 0.7228], ["O", 0.5213, 0.0954, 0.3616], ["O", 0.9591, 0.0699, 0.2825], ["O", 0.7803, 0.6178, 0.5218], ["O", 0.8599, 0.1775, 0.6331], ["O", 0.8974, 0.796, 0.3375], ["O", 0.1856, 0.6611, 0.6296], ["O", 0.4405, 0.5605, 0.4423], ["O", 0.5346, 0.6194, 0.7514], ["O", 0.9663, 0.6728, 0.4599], ["O", 0.2559, 0.8849, 0.6865], ["O", 0.99, 0.0075, 0.8738], ["O", 0.69, 0.9319, 0.549], ["Hf", 0.5842, 0.3348, 0.6896], ["O", 0.1195, 0.0997, 0.3594], ["Hf", 0.0557, 0.3001, 0.7781], ["O", 0.3869, 0.7298, 0.7053], ["Hf", 0.8516, 0.2478, 0.4286], ["O", 0.3678, 0.9413, 0.5725], ["Hf", 0.6832, 0.1104, 0.668], ["Hf", 0.2054, 0.5672, 0.7008], ["O", 0.5727, 0.397, 0.4868], ["O", 0.6808, 0.7771, 0.6704], ["O", 0.921, 0.7804, 0.6969], ["O", 0.1285, 0.4818, 0.4982], ["Sc", 0.4462, 0.7339, 0.4137], ["Sc", 0.4842, 0.1453, 0.5804], ["H", 0.0244, 0.8228, 0.2054], ["H", 0.6401, 0.9831, 0.242], ["H", 0.8702, 0.0407, 0.2674], ["H", 0.2025, 0.4741, 0.3296], ["H", 0.9435, 0.9739, 0.9067], ["H", 0.6743, 0.87, 0.8338], ["H", 0.9749, 0.8882, 0.791], ["H", 0.9122, 0.0767, 0.8441]]}, "definitions": "The barrier for holes is the channel's valence edge less the insulator's, and that for electrons is the insulator's conduction edge less the channel's. By our own rule, the glass's valence edge passes over one filled level for every 20 anions, which in oxides usually puts it 0.2 to 0.7 eV under the highest, and with nitrogen can put it further. Its conduction edge passes over up to as many empty levels that are spread over fewer than ten atoms.", "run_times": ["r²SCAN and HSE06 on the channel in our DFT code, 2 runs (3 to 12 atoms): 24 to 45 s each on 16 vCPUs (AMD EPYC, Intel Xeon).", "melt, quench and vibrations of the glass with PET-MAD, 6 runs (87 atoms): 2,039 to 2,196 s each on 4 vCPUs (AMD EPYC).", "r²SCAN relaxation of the glass in our DFT code, 6 runs (87 atoms): 123 to 295 s each on 16 vCPUs (AMD EPYC, Intel Xeon).", "levels of the glass in our DFT code, once with HSE06 and twice with dielectric-dependent PBE0, 6 runs (87 atoms): 292 to 955 s each on 16 vCPUs (AMD EPYC, Intel Xeon).", "melt and quench of the film with PET-MAD, 16 runs (128 atoms): 948 to 3,147 s each on 4 vCPUs (AMD EPYC, Intel Xeon).", "relaxation of the sheet on the film with PET-MAD and D3, 16 runs (164 atoms): 314 to 752 s each on 4 vCPUs (AMD EPYC, Intel Xeon).", "r²SCAN+rVV10 relaxation of the stack in our DFT code, 16 runs (164 atoms): 110 to 326 s each on 16 vCPUs (AMD EPYC, Intel Xeon)."]}